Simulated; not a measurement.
{"formula": "BaCaAgZn", "space_group": "F-43m", "property": "plasma frequency and Fermi velocity", "method": {"name": "r²SCAN", "program": "The DFT code and BoltzTraP2 26.3.1", "known_error": "In our tests on 28 metals, its plasma frequencies missed the measured ones by 13% in the median and were mostly too high, most of all in the magnets Fe and FeSn, at 1.7 and 2.6 times the measured."}, "notes": ["BoltzTraP2 interpolated the bands from 72 irreducible k-points. The sums over the Fermi surface are at 300 K, without spin–orbit coupling. The plasma frequency is Drude's, unscreened. All electrons are taken to have one mean free path λ, which isn't calculated. Correlations that make electrons heavier are left out."], "values": {"plasma_frequency_eV": 4.3, "rms_fermi_velocity_1e5_m_per_s": 4.86, "resistivity_times_mean_free_path_1e-16_ohm_m2": 13.9}, "structure": {"cell": {"a": 7.797}, "sites": [["Ba", "4a", 0, 0, 0], ["Ca", "4b", 0.5, 0.5, 0.5], ["Ag", "4c", 0.25, 0.25, 0.25], ["Zn", "4d", 0.75, 0.75, 0.75]], "relaxed_in": "r²SCAN", "starting_structure": "a calculated one from the Alexandria database"}, "ground_state": {"method": "r²SCAN", "program": "dft", "energy_above_hull_meV_per_atom": 101, "magnetic_order": "none"}, "notes_on_the_results": {"notes": ["On their own k-mesh, these sums have 0.89 states per eV and atom at the Fermi level."]}, "run_times": {"this_property": ["r²SCAN single point with band energies, 3 runs (4 atoms, 7×7×7 k-mesh): from 15 s (bands at 35 k-points) to 38 s (bands at 320 k-points) on 4 vCPUs (Intel Xeon), summing to 73 s.", "BoltzTraP2, band interpolation and Boltzmann transport, 2 runs (4 atoms, 3 bands): 4 s (72 irreducible k-points) and 5 s (35 irreducible k-points) on 4 vCPUs (AMD EPYC).", "Together these used 5.5 vCPU-minutes."]}}